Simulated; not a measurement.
{"subject": "Segregation of P in place of Ru to the Σ5 (210)[001] symmetric tilt boundary of RuAl (CsCl type)", "series": ["Guests in place of Ru at the Σ5 (210)[001] symmetric tilt boundary of RuAl (CsCl type), in which the guest changes", "P in place of Ru at the grain boundaries of RuAl (CsCl type), in which the boundary changes"], "method": "Plane-wave PAW r²SCAN, at a cutoff of 450 eV, with no spin–orbit coupling, zero-point energy or entropy. The periodic cell has 204 sites and one guest for every 1.19 nm² of the boundary, 8.9 Å from its images. Its size is fixed, and its second boundary, whose atoms are held, is 11.6 Å away. The learned potential PET-MAD proposed forms at the boundary from 59 starts. r²SCAN relaxed 4 of those forms, mostly the likeliest to be lowest. The perfect crystal, in a cell of 128 sites, was searched likewise. Throughout, the perfect crystal included, the guest replaces one Ru atom. It may prefer another sort of site, which isn't compared here. A guest beside a vacancy wasn't tried, and a large one may lie lower there. Relaxations ran to 0.015 eV/Å, looser than the program's default, on 3 k-points with a Gaussian smearing of 0.25 eV. Each energy is a single point on 20 k-points, at a smearing of 0.15 eV, with a search for lower electronic states, extrapolated to no smearing. In those the program solves a few k-points and interpolates to the rest, which isn't its default, and the search's trials take a coarser mesh. The other cells' meshes are about as dense. The other methods are such single points on r²SCAN's lowest structures, scaled to their own volume of RuAl: PBEsol (360 eV, lengths × 0.9975) and RPBE (360 eV, lengths × 1.0131). Neighbours are an element's atoms up to 1.25 times as far as its nearest. A segregation energy is a form's energy less that of the guest's lowest form in the perfect crystal, so a negative one means that the boundary binds it. The perfect crystal's lowest form was also relaxed in r²SCAN in a cell of 432 sites. That changes its lowest energy by -0.10 eV in r²SCAN, and the segregation energies count from there. PBEsol and RPBE take r²SCAN's change. Whether the guest would dissolve or precipitate isn't tested.", "known_errors": "In our tests on 6 cases in conducting compounds, twice the area moved the lowest segregation energy by 0.03 eV on average (3% of the mean size, and at most 0.05 eV), and the change in the work of separation by 0.02 eV on average (2% of the mean size, and at most 0.03 eV). Harder searches on other potentials found a form over 0.05 eV lower, in the bulk or at the boundary, in 1 of 20 random cases, and on the faces in 1 of 20. The wider cells were of NiAl, RuAl and TiN, the searches were in those, ZrN and TaN, and neither had a silicide or an antisite. ", "lab_check": "Too few measurements could be compared to pass or fail our segregation energies in conducting compounds. Against the only one, a loosely measured free energy in NiAl, r²SCAN bound the guest too strongly, by 438% of the measured size.", "clean_boundary": {"method": "r²SCAN", "crystal": "CsCl type", "sigma": 5, "disorientation_deg": 36.87, "energy_J_m2": 1.198, "excess_volume_A": 0.22, "work_of_separation_J_m2": 3.83, "roomiest_hole_radius_A": 2.08, "roomiest_hole_radius_in_the_bulk_A": 1.67, "repeat_in_coincidence_cells": 2, "found_by": "A search of 1,671 trials on interatomic potentials, ranked by the learned PET-MAD, varied the grains' slide, the boundary's number of atoms and its repeat, at the crystal's composition. r²SCAN relaxed the lowest candidates, and this is the lowest of those that ended soundly, or the simplest that ties with it."}, "in_the_perfect_crystal": [{"form": "in place of Ru", "r²SCAN": {"site_without_the_guest": {"neighbours": "8 Al at a mean 2.58 Å and 6 Ru at a mean 2.98 Å", "Voronoi_volume_A3": 13.3}, "guest_to_neighbours_A": {"Al": [2.57, 2.65, 2.66, 2.7, 2.73, 2.78, 2.79, 2.87], "Ru": [2.71, 2.78, 2.8, 3.04, 3.06, 3.12]}, "guest_Voronoi_volume_A3": 14.4, "largest_move_of_the_host_A": 0.19, "guest_Bader_charge_e": -1.28}}], "at_the_boundary": [{"form": "in place of Ru, 0.8 Å from the plane (the roomiest site)", "such_places_per_nm2": 2.51, "r²SCAN": {"site_without_the_guest": {"neighbours": "3 Al at a mean 2.67 Å and 8 Ru at a mean 2.77 Å", "Voronoi_volume_A3": 15.0}, "guest_to_neighbours_A": {"Ru": [2.29, 2.29, 2.52, 2.52, 2.52, 2.52], "Al": [2.61, 2.78, 2.89, 3.13]}, "guest_Voronoi_volume_A3": 13.2, "largest_move_of_the_host_A": 0.61, "guest_Bader_charge_e": -0.48, "segregation_energy_eV": -2.58}}, {"form": "in place of Ru, 3.5 Å from the plane (the tightest site)", "such_places_per_nm2": 2.51, "r²SCAN": {"site_without_the_guest": {"neighbours": "8 Al at a mean 2.55 Å and 6 Ru at a mean 3.01 Å", "Voronoi_volume_A3": 12.9}, "guest_off_that_site_A": 0.49, "guest_to_neighbours_A": {"Al": [2.4, 2.56, 2.62, 2.64, 2.67, 2.8, 2.81, 2.85], "Ru": [2.45, 2.47, 2.67]}, "guest_Voronoi_volume_A3": 13.3, "largest_move_of_the_host_A": 0.43, "guest_Bader_charge_e": -1.31, "segregation_energy_eV": 0.07}}], "lowest_form": {"segregation_energy_eV": {"r²SCAN": -2.58, "PBEsol": -2.61, "RPBE": -2.43}, "agreement": "The methods agree on the sign. In r²SCAN, PBEsol and RPBE the boundary binds the guest. They span 0.18 eV, or 7% of the largest."}, "cohesion": {"method": "The cell is parted at the weakest cut that was found for the clean boundary (others may be as weak) by 13 Å of vacuum, with a dipole correction, and relaxed. The change in the work of separation is the guest's energy on the faces less that in its lowest form at the boundary (Rice and Wang's measure), so a positive one strengthens it and a negative one embrittles it. This is ideal brittle parting, with no plasticity, and it matters only as far as the guest gathers there. r²SCAN relaxed 1 of the potential's forms on the faces.", "lab_check": "Too few measurements could be compared to pass or fail our changes to cohesion in conducting compounds. r²SCAN had the right sign for 0 of 2 guests that mechanical tests find to strengthen NiAl's boundaries, or for 2 of 2 with the guest left where the cut finds it. No other compound was checked.", "doubts": ["Some of these results are doubtful; see the notes after them."], "with_the_guest_in_its_lowest_form_on_or_just_under_either_face": {"form": "in place of Ru, 1.4 Å beneath the outermost plane of a face that ends in Al, though open to the vacuum", "r²SCAN": {"site_without_the_guest": {"neighbours": "8 Ru at a mean 2.69 Å and 3 Al at a mean 3.00 Å"}, "guest_off_that_site_A": 0.31, "guest_to_neighbours_A": {"Ru": [2.37, 2.37, 2.43, 2.43, 2.46, 2.46], "Al": [2.89, 2.93, 3.29]}, "largest_move_of_the_host_A": 0.25, "guest_Bader_charge_e": -0.31, "change_in_work_function_eV": -0.06, "segregation_energy_eV": -3.78}, "change_in_work_of_separation_eV_per_guest": {"r²SCAN": -1.2, "PBEsol": -1.17, "RPBE": -1.14}, "at_this_coverage": {"r²SCAN": {"J_m2": -0.16, "percent_of_the_clean_work": -4.2}}, "agreement": "The methods agree on the sign. In r²SCAN, PBEsol and RPBE it lowers the work of separation of the boundary. They span 0.06 eV, or 5% of the largest."}, "with_the_guest_left_where_that_cut_finds_it": "the same form", "notes_on_the_results": {"doubts": ["In r²SCAN, on the faces, the cell without the guest is magnetic, which may be an artefact."]}}, "structure": {"about": "The lowest form at the boundary, relaxed in r²SCAN, in Å, from the guest outwards. The boundary is normal to z.", "cell": [[8.949, 0.0, 0.0], [0.0, 13.341, 0.0], [0.0, 0.0, 23.119]], "atoms": "P 0.00 0.00 0.00; Ru 1.52 0.56 -1.62; Ru -1.52 0.56 -1.62; Ru 1.47 1.73 1.09; Ru -1.47 1.73 1.09; Ru -1.44 -2.02 -0.45; Ru 1.44 -2.02 -0.45; Al 0.00 0.19 2.60; Al 0.00 2.57 -1.07; Al 0.00 -1.42 -2.52; Al 0.00 -2.81 1.38; Ru 3.20 -0.28 0.37; Ru -3.20 -0.28 0.37; Ru 1.52 -1.83 3.06; Ru -1.52 -1.83 3.06; Al 0.00 1.25 -3.74; Al 2.98 0.33 2.68; Al -2.98 0.33 2.68; Al 2.99 2.53 -0.97; Al -2.99 2.53 -0.97; Al 0.00 3.85 1.37; Al 2.94 -1.41 -2.49; Al -2.94 -1.41 -2.49; Al 2.98 -2.79 1.30; Al -2.98 -2.79 1.30; Al 0.00 -4.17 -1.02; Ru 1.50 3.20 -3.03; Ru -1.51 3.20 -3.03; Ru -1.49 -0.73 -4.43; Ru 1.49 -0.73 -4.43; Ru 4.47 0.54 -1.64; Ru 1.47 0.92 4.48; Ru -1.48 0.92 4.48; Al 0.00 2.88 3.86; Ru 1.49 -3.44 -3.04; Ru -1.49 -3.44 -3.04; Ru -1.48 4.58 -0.44; Ru 1.48 4.58 -0.44; Al -2.97 1.25 -3.78; Al 2.97 1.25 -3.78; Ru 4.47 1.97 1.25; Ru -4.47 -2.26 -0.61; Al 2.91 3.92 1.37; Al -2.91 3.92 1.37; Al 2.90 -4.21 -1.03; Al -2.90 -4.21 -1.03; Ru 1.49 -4.85 1.24; Ru -1.49 -4.85 1.24; Al 0.00 -1.13 5.11; Al 0.00 -3.79 3.85; Ru 4.47 -1.76 2.98; Al 2.99 2.89 3.85; Al -2.99 2.89 3.85; Al 0.00 -2.78 -5.03; Al 0.00 5.23 -2.47; Ru -1.47 4.88 3.09; Ru 1.47 4.88 3.09; Al 2.99 -1.11 5.11; Al -2.99 -1.11 5.11; Al 3.01 -3.80 3.81; Al -3.01 -3.79 3.81; Ru -1.49 1.92 -5.77; Ru 1.49 1.92 -5.77; Ru 4.47 3.18 -3.01; Ru 4.47 -0.74 -4.40; Al 0.00 3.89 -5.02; Ru 4.47 -3.43 -3.05; Ru 4.47 4.58 -0.39; Ru 4.47 0.93 4.51; Al 0.00 -0.04 -6.43; Al -2.98 -2.77 -5.04; Al 2.98 -2.77 -5.04; Al 3.00 5.24 -2.45; Al -3.00 5.24 -2.45; Ru 1.48 -6.11 -1.77; Ru -1.48 -6.11 -1.77; Al 0.00 6.59 0.12; Al 0.00 -5.41 -3.78; Al 0.00 1.63 6.50; Ru 4.47 -4.84 1.24; Ru 1.50 -3.09 5.79; Ru -1.50 -3.09 5.79; Al 0.00 -6.39 2.71; Ru 1.49 3.60 5.79; Ru -1.50 3.60 5.79; Al 2.99 3.89 -5.02; Al -2.99 3.89 -5.02; Al 2.99 -0.04 -6.43; Al -2.99 -0.04 -6.43; Al -2.98 6.59 0.10; Al 2.98 6.59 0.10; Al -2.98 -5.42 -3.78; Al 2.98 -5.42 -3.78; Ru -1.49 -0.41 7.10; Ru 1.49 -0.41 7.10; Ru 4.47 4.86 3.04; Al 2.97 1.62 6.50; Al -2.97 1.62 6.50; Ru 1.50 -5.73 4.53; Ru -1.50 -5.73 4.53; Ru -1.49 -2.07 -7.03; Ru 1.49 -2.07 -7.03; Ru -1.49 5.91 -4.42; Ru 1.49 5.91 -4.42; Ru -4.47 1.92 -5.77; Al 2.98 -6.41 2.69; Al -2.98 -6.41 2.69; Al 0.00 5.58 5.16; Ru -1.49 -4.74 -5.78; Ru 1.49 -4.74 -5.78; Ru 4.47 -6.08 -1.76; Ru 4.47 -3.08 5.78; Al 0.00 -2.40 7.76; Al 2.99 5.57 5.14; Al -2.99 5.57 5.14; Ru 4.47 3.60 5.79; Al 0.00 2.61 -7.76; Al 0.00 -5.02 6.59; Ru 4.47 -0.41 7.10; Ru 1.49 4.56 -7.05; Ru -1.49 4.56 -7.05; Ru 4.47 -5.74 4.51; Ru 4.47 -2.07 -7.02; Ru 4.47 5.90 -4.42; Al -2.98 -2.40 7.76; Al 2.98 -2.40 7.76; Ru 1.49 0.64 -8.52; Ru -1.49 0.64 -8.52; Al 2.98 2.61 -7.75; Al -2.98 2.61 -7.75; Ru -4.47 -4.75 -5.78; Al 0.00 -4.02 -7.78; Al 2.99 -5.02 6.58; Al -2.99 -5.02 6.58; Al 0.00 4.28 7.77; Ru -1.49 2.29 8.50; Ru 1.49 2.29 8.50; Al 0.00 -1.44 -8.87; Al 0.00 0.27 9.02; Al 0.00 6.60 -6.40; Al 2.98 -4.02 -7.78; Al -2.98 -4.02 -7.78; Al 2.98 4.27 7.78; Al -2.98 4.28 7.78; Al 2.98 -1.44 -8.87; Al -2.98 -1.44 -8.87; Al 2.98 0.27 9.02; Al -2.98 0.27 9.02; Ru 4.47 4.56 -7.05; Ru -1.50 6.30 7.14; Ru 1.49 6.30 7.14; Ru 4.47 0.64 -8.52; Al -2.98 6.60 -6.40; Al 2.98 6.60 -6.40; Ru -1.49 -4.30 8.61; Ru 1.49 -4.30 8.61; Ru -4.47 2.29 8.50; Ru -1.49 -1.69 9.86; Ru 1.49 -1.69 9.86; Al 0.00 5.22 -8.87; Al 0.00 1.55 -10.26; Ru -1.49 -6.07 -8.44; Ru 1.49 -6.07 -8.44; Ru 4.47 6.29 7.14; Ru 1.49 -3.23 -9.97; Ru -1.49 -3.23 -9.97; Ru -4.47 -4.30 8.61; Al 2.98 5.22 -8.87; Al -2.98 5.22 -8.87; Al 2.98 1.55 -10.26; Al -2.98 1.55 -10.26; Al 0.00 3.01 10.52; Ru 4.47 -1.69 9.86; Ru 1.49 3.62 -10.31; Ru -1.49 3.62 -10.31; Ru -1.49 4.93 9.79; Ru 1.49 4.93 9.79; Al 0.00 -6.39 9.09; Ru 1.49 0.92 11.01; Ru -1.49 0.92 11.01; Ru 4.47 -6.07 -8.44; Ru 0.00 -1.05 -11.27; Al 0.00 -3.61 10.75; Al 2.98 3.01 10.52; Al -2.98 3.01 10.52; Ru 4.47 -3.23 -9.97; Al 0.00 -5.22 -10.18; Al 2.98 -6.39 9.10; Al -2.98 -6.39 9.10; Ru 2.98 -1.05 -11.27; Ru -2.98 -1.05 -11.27; Al 2.98 -3.61 10.75; Al -2.98 -3.61 10.75; Ru 4.47 3.62 -10.31; Al 2.98 -5.22 -10.18; Al -2.98 -5.22 -10.18; Ru -4.47 4.93 9.79; Ru 4.47 0.92 11.01; Ru 1.49 -5.74 11.11; Ru -1.49 -5.74 11.11; Al 0.00 5.55 -11.46; Al 2.98 5.55 -11.46; Al -2.98 5.55 -11.46; Ru 4.47 -5.74 11.11"}, "run_times": ["relaxations with the learned potential PET-MAD, which propose the guest's sites, 3 runs (128 to 204 atoms): 92 to 383 s each on 16 vCPUs (AMD EPYC).", "r²SCAN relaxation, 11 runs (128 to 204 atoms): 60 to 797 s each on 8 vCPUs (AMD EPYC, Intel Xeon).", "r²SCAN single point, with a search for lower electronic states, in the DFT code, 5 runs (128 to 204 atoms): 162 to 1,989 s each on 16 vCPUs (AMD EPYC, Intel Xeon).", "PBEsol stresses of the perfect crystal, for its lattice, in the DFT code (2 atoms): 5 s on 16 vCPUs (AMD EPYC).", "PBEsol single point, with a search for lower electronic states, in the DFT code, 3 runs (128 to 204 atoms): 17 to 41 s each on one H200.", "RPBE stresses of the perfect crystal, for its lattice, in the DFT code (2 atoms): 5 s on 16 vCPUs (AMD EPYC).", "RPBE single point, with a search for lower electronic states, in the DFT code, 2 runs (128 to 204 atoms): 16 to 46 s each on one H200.", "RPBE single point, with a search for lower electronic states, in the DFT code, 2 runs (128 to 204 atoms): 21 to 41 s each on one H100.", "PBEsol single point, with a search for lower electronic states, in the DFT code, 2 runs (204 atoms): 278 to 368 s each on 16 vCPUs (AMD EPYC).", "RPBE single point, with a search for lower electronic states, in the DFT code, 2 runs (204 atoms): 416 to 742 s each on 16 vCPUs (Intel Xeon).", "r²SCAN relaxation (204 atoms): 2,306 s on 16 vCPUs (AMD EPYC).", "r²SCAN relaxation, 3 runs (204 to 432 atoms): 22 to 54 s each on one H100.", "r²SCAN single point, with a search for lower electronic states, in the DFT code, 2 runs (128 to 204 atoms): 28 to 294 s each on one H200.", "r²SCAN single point, with a search for lower electronic states, in the DFT code, 4 runs (128 to 432 atoms): 31 to 189 s each on one H100.", "PBEsol single point, with a search for lower electronic states, in the DFT code (204 atoms): 41 s on one H100."]}